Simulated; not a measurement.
{"formula": "Fe4CoRhSi2", "space_group": "P-4m2", "property": "orbital make-up of the electronic states", "method": {"name": "r²SCAN, with Löwdin's projections of the states", "program": "our DFT code", "known_error": "In our tests on 61 crystals, our DFT code and VASP agreed within 0.05 eV on a centre and 1 point on a share nine times in ten, but another choice of orbitals often changes a share by 10 to 60% of itself, and typically moves a centre by 0.1 eV, or by 0.3 for an early metal's d and 0.7 for a metal's p."}, "notes": ["Our DFT code projects the states on free atoms' orbitals, made orthogonal by Löwdin's method, and our own script averages over energy, so counts and shares are approximate.", "A shell's centre is the mean energy of the middle 80% of its filled states, over all its element's atoms, and its marks are the means around their 10% and 90% points. Its count includes its share of the bonds, so a formally empty shell has one too.", "Energies are from the Fermi level, and states are counted down to −12 eV, or −17 for Si 3p. A shell may have gaps between its marks, so its centre is a mean and needn't be a level. Weight in a distant band can pull a mark far out, and the centre too.", "Densities of states are of both spins, and are converged to about 5%, except beside narrow peaks and in dips. Those at the Fermi level are averaged over about 0.1 eV, so beside a steep edge they take in its tail.", "The rest of the states lies in shells that aren't named, such as most elements' outer s, or in no orbital, as between the atoms. Most metals' empty p shells aren't projected on, so their neighbours' counts and shares take in part of that weight.", "The remaining notes are on the crystal's structure and ground state.", "r²SCAN puts the magnetic metals Cr, Fe and Co too low in energy beside many of their compounds, so one that has been made can seem unstable, most of all where that element is among its competing phases.", "r²SCAN can give a metal moments that are too large, or that the real one lacks, and can choose the wrong order."], "values": {"filled_shells": {"Fe 3d": {"electrons_per_atom": 6.8, "centre_eV": -2.58, "lower_mark_eV": -5.1, "upper_mark_eV": -0.7}, "Co 3d": {"electrons_per_atom": 7.9, "centre_eV": -2.43, "lower_mark_eV": -4.7, "upper_mark_eV": -0.8}, "Rh 4d": {"electrons_per_atom": 8.4, "centre_eV": -3.68, "lower_mark_eV": -6.1, "upper_mark_eV": -1.2}, "Si 3p": {"electrons_per_atom": 3.1, "centre_eV": -4.81, "lower_mark_eV": -7.0, "upper_mark_eV": -1.8}}, "states_at_the_fermi_level_per_eV_per_atom": 0.45, "mean_states_per_eV_per_atom_in_ranges_from_the_fermi_level": {"−1.5 to 0 eV": 0.97, "−0.3 to 0 eV": 0.66, "0 to 0.3 eV": 0.28, "0 to 1.5 eV": 0.57}, "shares_at_the_fermi_level_percent": {"Fe 3d": 51, "Co 3d": 14, "Rh 4d": 13, "Si 3p": 11, "the rest": 10}, "states_at_the_fermi_level_per_eV_per_atom_of_its_element": {"Fe 3d": 0.47, "Co 3d": 0.53, "Rh 4d": 0.49, "Si 3p": 0.19}}, "structure": {"cell": {"a": 3.996, "c": 5.708}, "sites": [["Fe", "1a", 0, 0, 0], ["Fe", "1c", 0.5, 0.5, 0.5], ["Fe", "2g", 0, 0.5, 0.2356], ["Co", "1b", 0.5, 0.5, 0], ["Rh", "1d", 0, 0, 0.5], ["Si", "2g", 0, 0.5, 0.7565]], "relaxed_in": "r²SCAN", "starting_structure": "a calculated one from the Open Quantum Materials Database"}, "ground_state": {"method": "r²SCAN", "program": "our DFT code", "energy_above_hull_meV_per_atom": 38, "magnetic_order": "ferromagnetic"}, "notes_on_the_results": {"notes": ["Within 1.5 eV of the Fermi level the density of states, per eV and atom and averaged over about 0.1 eV, is highest (1.49) at −1.10 eV. It stays above half of that from −2.98 to −0.63 eV, which reaches beyond those 1.5 eV. Within 1.5 eV of the Fermi level it is lowest (0.19) at +0.45 eV."]}, "run_times": {"this_property": ["Our DFT code, r²SCAN single point with density of states (8 atoms, 486 k-points, 3,468-point k-mesh for the density of states, spin-polarised): 52 s on 16 vCPUs (AMD EPYC)."]}}